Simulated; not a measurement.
{"formula": "V2SiO5", "space_group": "Fddd", "property": "surface energy and band edges", "of": {"face": "(0 0 1)", "termination": "half a plane of V, with 2 O at 0.68 Å beneath it as cut"}, "method": {"name": "r²SCAN+U (U = 1 eV on V) on a slab, with HSE06 for the band edges that are marked so", "program": "dft", "known_error": "Magnets with a gap are untested, and on ten faces of other crystals ionisation energies were on average 0.8 eV too low in r²SCAN and 0.4 eV off in HSE06, and up to 1.7 and 1.1 too low. No slab in those tests had a U."}, "notes": ["The slab was started in the crystal's magnetic order, and no other was tried at the face.", "The band edges are the crystal's own, and leave out the face's states in the gap.", "The moments are sizes, for each element's outermost atoms, however deep those lie. Each is within a sphere whose radius is about 0.4 of its atom's shortest bond, so a change in that bond at the face changes the value by that alone.", "The cut leaves half of one plane on each side, and a face that ends in a whole plane can have very different values.", "The cut breaks 20.8 V–O (1.97 to 2.06 Å) bonds per nm², for the two new faces together.", "The slab is bare and stoichiometric. A learned potential (PET-OMat) chose its cut and starting positions, from which r²SCAN+U relaxed it, with its middle held. A reconstruction may have been missed.", "The remaining notes are on the crystal's structure and ground state.", "In our tests on oxides, the gap in r²SCAN with a U missed measured ones by 0.5 eV on average, and was about as often too wide as too narrow.", "r²SCAN+U can choose the wrong magnetic order, or give one to a crystal that really has none.", "With a U, an order of the d orbitals can distort a crystal far more than it really does."], "caution": "Some of these results are doubtful; see the notes after them.", "values": {"surface_energy_J_per_m2": 1.42, "ionisation_energy_eV": 5.44, "electron_affinity_eV": 4.02, "ionisation_energy_hse06_eV": 6.18, "electron_affinity_hse06_eV": 3.17, "gap_at_face_eV": 0.94, "filled_surface_states_above_valence_top_eV": 0.48, "tensile_surface_stress_averaged_over_directions_N_per_m": -0.4, "outer_atoms_move_out_from_slab_middle_A": {"V": -0.52}, "moment_within_spheres_of_topmost_atoms_μB": {"V": 1.29}, "their_moment_within_spheres_in_the_crystal_μB": {"V": 1.48}}, "structure": {"origin_choice": 2, "cell": {"a": 7.503, "b": 7.689, "c": 12.447}, "sites": [["V", "16c", 0, 0, 0], ["Si", "8b", 0.125, 0.125, 0.625], ["O", "8a", 0.125, 0.125, 0.125], ["O", "32h", 0.003, 0.0004, 0.3042]], "relaxed_in": "r²SCAN+U (U = 1 eV on V)", "starting_structure": "a calculated one from the Alexandria database", "slab": {"atoms": 48, "thickness_A": 18.7, "surface_cell": {"a": 5.37, "b": 5.37, "gamma": 88.6}}}, "ground_state": {"method": "r²SCAN+U", "program": "dft", "energy_above_hull_meV_per_atom": 0, "magnetic_order": "antiferromagnetic"}, "notes_on_the_results": {"notes": ["In HSE06 the crystal and the slab may have their open shells in different states, so its band edges are less sure.", "In the slab's middle, the orbitals that have a U started from the crystal's own filling. Near its faces they went on from a thinner slab's, which had started from that too. The free atoms were slightly shaken. Some or all of the outer V ions ended in another filling than the crystal's. The outer ions' other fillings weren't searched, and one may lie lower.", "The remaining notes are on the crystal's structure and ground state.", "The crystal's relaxation began in space group I4_1/amd with 16 atoms in the primitive cell, and didn't keep that symmetry."]}, "run_times": {"this_property": ["The learned potential PET-OMat, first guess at the structure, which DFT may not use (16 atoms): 9 s on 4 vCPUs (AMD EPYC).", "The learned potential PET-OMat, screening and relaxations of candidate slabs, 3 runs (at most 96 atoms): from 78 s (1 face) to 6.9 min (12 faces) on 16 vCPUs (Intel Xeon), summing to 9.7 min.", "r²SCAN+U relaxation in a fixed cell, 7 runs (spin-polarised): from 24 s (16 atoms, 72 k-points, 5 steps) to 5.5 min (96 atoms, 9 k-points, cell with vacuum, 7 steps) on 16 vCPUs (AMD EPYC), summing to 16 min.", "r²SCAN+U single point, 2 runs (16 atoms, spin-polarised): 13 s (4×4×4 k-mesh) and 17 s (72 k-points) on 4 vCPUs (AMD EPYC).", "r²SCAN+U single point, 7 runs (spin-polarised): from 8 s (16 atoms, 6×6×6 k-mesh) to 1.9 min (96 atoms, 9 k-points, cell with vacuum) on 16 vCPUs (AMD EPYC), summing to 7.0 min.", "r²SCAN+U single point with band energies, 2 runs (spin-polarised, cell with vacuum): 2.4 min (48 atoms, 36 k-points, bands at 38 k-points) and 3.9 min (96 atoms, 9 k-points, bands at 20 k-points) on 16 vCPUs (AMD EPYC).", "r²SCAN+U single point with band energies (16 atoms, 45 k-points, bands at 1 k-point, spin-polarised): 9 s on 4 vCPUs (AMD EPYC).", "HSE06 single point with band energies (16 atoms, 45 k-points, bands at 1 k-point, spin-polarised): 38 s on 16 vCPUs (AMD EPYC).", "HSE06 single point, 2 runs (spin-polarised, cell with vacuum): 23 min (32 atoms, 9 k-points) and 98 min (64 atoms, 4 k-points) on 16 vCPUs.", "r²SCAN+U single point, with its SCF unconverged, 2 runs (96 atoms, 8 k-points, spin-polarised, cell with vacuum): 33 to 45 min each on 16 vCPUs.", "r²SCAN+U single point, unfinished, 2 runs (96 atoms, 8 k-points, spin-polarised, cell with vacuum): 5.0 h each on 32 vCPUs (AMD EPYC).", "Together these used 384 vCPU-hours.", "These runs were for 4 cuts of its faces together."]}}